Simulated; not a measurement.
{"formula": "Sr4Sb2O9", "space_group": "P2_1/c", "property": "relaxed structure and formation energy", "method": {"name": "r²SCAN", "program": "dft", "known_error": "On oxides and halides in our tests, it missed measured formation enthalpies by 0.07 eV per atom and volumes by 1% on average. Its competing phases and elements may have used any of our builds. Put on one zero, their energies agreed within 0.13 meV per atom in nine of ten, but about one magnetic run in fifty ended in another state."}, "notes": ["A learned potential took the relaxation's first steps, and DFT finished it. No distortion of lower symmetry was looked for, except any that an order of spins or orbitals brings, so the crystal may be unstable against one.", "The values with spin–orbit coupling rest on a further run, with no atom moved. All the others leave it out.", "The hull is built from a list of measured and predicted phases of these elements, in the same method. Most of those were relaxed by a learned potential and then loosely by DFT, which in a few left the potential's cell as it was.", "A label such as Sr1 counts that element's sites, in the structure's order.", "The formation energy is relative to fcc Sr (ferromagnetic in r²SCAN, unlike the real metal; the moments lower that metal by about 8 meV per Sr atom), rhombohedral Sb and O₂ molecules.", "Our list of phases has no other structure of this formula, so none was compared.", "The gap in r²SCAN is typically 20 to 30% too narrow, by our tests."], "structure": {"cell": {"a": 8.27, "b": 5.916, "c": 19.408, "beta": 114.97}, "sites": [["Sr", "4e", 0.0737, 0.0323, 0.832], ["Sr", "4e", 0.247, 0.5454, 0.9901], ["Sr", "4e", 0.3409, 0.0031, 0.3334], ["Sr", "4e", 0.4229, 0.0445, 0.1674], ["Sb", "2a", 0, 0, 0], ["Sb", "2b", 0.5, 0, 0], ["Sb", "4e", 0.169, 0.5084, 0.1606], ["O", "4e", 0.0216, 0.7244, 0.0657], ["O", "4e", 0.0416, 0.0213, 0.3195], ["O", "4e", 0.042, 0.2057, 0.0897], ["O", "4e", 0.2643, 0.5191, 0.5253], ["O", "4e", 0.272, 0.722, 0.7206], ["O", "4e", 0.2914, 0.1932, 0.7467], ["O", "4e", 0.3478, 0.0352, 0.624], ["O", "4e", 0.366, 0.6572, 0.4042], ["O", "4e", 0.4217, 0.2167, 0.4474]], "relaxed_in": "r²SCAN", "before_relaxation": {"source": "a guess, made by putting other elements into another crystal's structure, and relaxing or resizing it with learned potentials", "space_group": "P2_1/c", "cell": {"a": 8.27, "b": 5.94, "c": 19.394, "beta": 115.1}, "sites": [["Sr", "4e", 0.0768, 0.035, 0.8334], ["Sr", "4e", 0.2466, 0.5461, 0.9895], ["Sr", "4e", 0.3398, 0.0037, 0.3325], ["Sr", "4e", 0.4225, 0.0466, 0.1674], ["Sb", "2a", 0, 0, 0], ["Sb", "2b", 0.5, 0, 0], ["Sb", "4e", 0.1696, 0.509, 0.1607], ["O", "4e", 0.0199, 0.7232, 0.0652], ["O", "4e", 0.0413, 0.0195, 0.3192], ["O", "4e", 0.0444, 0.2037, 0.0907], ["O", "4e", 0.2649, 0.5222, 0.5251], ["O", "4e", 0.2699, 0.7191, 0.7198], ["O", "4e", 0.2955, 0.189, 0.748], ["O", "4e", 0.3485, 0.0339, 0.6239], ["O", "4e", 0.3669, 0.6613, 0.4047], ["O", "4e", 0.4175, 0.2193, 0.446]]}}, "values": {"formation_energy_eV_per_atom": -2.526, "energy_above_hull_meV_per_atom": 11, "cohesive_energy_eV_per_atom": 5.05, "band_gap_eV": 2.77, "gap_is_direct": false, "least_direct_gap_eV": 2.82, "density_g_per_cm3": 5.69, "volume_Å3_per_atom": 14.35, "magnetic_order": "none", "formation_energy_with_spin_orbit_eV_per_atom": -2.521, "band_gap_with_spin_orbit_eV": 2.77, "least_direct_gap_with_spin_orbit_eV": 2.82, "dimensions_of_bonding": 3, "is_polar": false, "nearest_neighbours_Å": {"Sb–O": 1.91, "Sr–O": 2.36}, "neighbours": {"Sr1": "9 O at 2.49 to 3.29 Å [2 more O at 3.40 to 3.41 Å]", "Sr2": "9 O at 2.42 to 3.04 Å [1 more O at 3.40 Å]", "Sr3": "6 O at 2.36 to 2.43 Å [SrO₆ octahedron, angles 83 to 99°]", "Sr4": "8 O at 2.49 to 3.02 Å [3 more O at 3.52 to 3.60 Å]", "Sb1 and Sb3": "6 O at 1.91 to 2.23 Å", "Sb2": "6 O (2 at 1.93, 2 at 1.95 and 2 at 2.21 Å)", "O1": "2 Sb at 2.03 and 2.15 Å (152° apart) and 3 Sr (1 at 2.57, 1 at 2.82 and 1 at 3.01 Å)", "O2": "1 Sb at 1.94 Å and 5 Sr (3 at 2.38 to 2.70 and 2 at 3.04 to 3.29 Å)", "O3": "2 Sb at 2.03 and 2.23 Å (151° apart) and 3 Sr (1 at 2.54, 1 at 2.67 and 1 at 3.02 Å)", "O4": "2 Sb at 2.03 and 2.21 Å (155° apart) and 2 Sr at 2.53 and 2.65 Å", "O5": "1 Sb at 1.95 Å and 4 Sr (2 at 2.42 to 2.49 and 2 at 2.83 to 2.89 Å)", "O6 and O9": "1 Sb at 1.93 to 1.95 Å and 4 Sr (3 at 2.38 to 2.72 and 1 at 3.07 to 3.17 Å)", "O7": "1 Sb at 1.91 Å and 3 Sr (1 at 2.36, 1 at 2.42 and 1 at 2.61 Å)", "O8": "1 Sb at 1.95 Å and 4 Sr at 2.43 to 2.87 Å"}, "shortest_distances_of_other_pairs_Å": {"Sr–Sr": 3.35, "Sr–Sb": 3.36}, "lowest_mixture_of_other_formulas": [{"formula": "Sr6Sb2O11", "space_group": "P1", "share_of_atoms": 0.633, "formation_energy_eV_per_atom": -2.655, "structure_is_by_analogy": true}, {"formula": "Sr2Sb2O7", "space_group": "Imma", "share_of_atoms": 0.367, "formation_energy_eV_per_atom": -2.335, "structure_is_from": "the Materials Project"}], "energy_above_that_mixture_meV_per_atom": 11}, "notes_on_the_results": {"notes": ["Through its 6 to 9 O, each Sr shares faces with 1 to 3 Sr and 0 to 3 Sb, edges with 3 to 6 Sr and 0 to 4 Sb, and corners with 1 to 7 Sr and 0 to 6 Sb. Through its 6 O, Sb1 shares faces with 2 Sr, edges with 4 Sr, and corners with 2 Sr and 6 Sb (Sb–O–Sb 151 to 155°). Through its 6 O, Sb2 shares faces with 2 Sr, edges with 4 Sr, and corners with 6 Sr and 2 Sb (Sb–O–Sb 155°). Through its 6 O, Sb3 shares faces with 3 Sr, edges with 4 Sr, and corners with 5 Sr and 2 Sb (Sb–O–Sb 151 to 152°).", "The relaxed crystal is itself among the listed phases, one built by analogy with a form of Sr₄U₂O₉.", "No moments survive from a start with parallel spins.", "The band gap is indirect, from the zone-boundary point k = (0, 0.5, 0) to Γ. The least direct gap lies at Γ. Here k is in the reciprocal axes of the conventional cell."]}, "run_times": {"relaxation_and_ground_state": ["The learned potential PET-MAD, first guess at the structure, which DFT may not use (60 atoms): 20 s on 4 vCPUs (AMD EPYC).", "r²SCAN single point, 2 runs (60 atoms): 23 s (12 k-points, spin-polarised) and 31 s (60 k-points) on 16 vCPUs (AMD EPYC).", "r²SCAN single point (60 atoms, 8 k-points): 30 s on 4 vCPUs (AMD EPYC).", "r²SCAN relaxation (60 atoms, 12 k-points, 6 steps): 23 s on 16 vCPUs (AMD EPYC).", "r²SCAN single point with band energies, 2 runs (60 atoms, 12 k-points): 23 s (bands at 22 k-points) and 33 s (bands at 38 k-points) on 16 vCPUs (AMD EPYC).", "r²SCAN+SOC single point with band energies (60 atoms, 8 k-points, bands at 13 k-points): 80 s on 16 vCPUs (AMD EPYC).", "Together these used 60 vCPU-minutes."]}}